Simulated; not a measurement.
{"formula": "MoRh2Ir", "space_group": "Amm2", "property": "plasma frequency and Fermi velocity", "method": {"name": "r²SCAN", "program": "The DFT code and BoltzTraP2 26.3.1", "known_error": "In our tests on 28 metals, its plasma frequencies missed the measured ones by 13% in the median and were mostly too high, most of all in the magnets Fe and FeSn, at 1.7 and 2.6 times the measured."}, "notes": ["BoltzTraP2 interpolated the bands from 812 irreducible k-points. The sums over the Fermi surface are at 300 K, without spin–orbit coupling. The plasma frequency is Drude's, unscreened. All electrons are taken to have one mean free path λ, which isn't calculated. Correlations that make electrons heavier are left out."], "structure": {"cell": {"a": 4.356, "b": 5.48, "c": 9.468}, "sites": [["Mo", "2a", 0, 0, 0], ["Mo", "2b", 0.5, 0, 0.3318], ["Rh", "2a", 0, 0, 0.5002], ["Rh", "2b", 0.5, 0, 0.8325], ["Rh", "4d", 0, 0.2499, 0.2506], ["Ir", "4e", 0.5, 0.2485, 0.5828]], "relaxed_in": "r²SCAN", "starting_structure": "a calculated one from the Open Quantum Materials Database"}, "values": {"plasma_frequency_eV": 4.8, "rms_fermi_velocity_1e5_m_per_s": 4.16, "resistivity_times_mean_free_path_1e-16_ohm_m2": 9.61, "lowest_plasma_frequency_eV": 4.68, "highest_plasma_frequency_eV": 4.98, "resistivity_times_mean_free_path_along_best_axis_1e-16_ohm_m2": 9.3, "resistivity_times_mean_free_path_along_worst_axis_1e-16_ohm_m2": 10.3}, "ground_state": {"method": "r²SCAN", "program": "dft", "energy_above_hull_meV_per_atom": 0, "magnetic_order": "none"}, "notes_on_the_results": {"notes": ["The plasma frequency is 4.98 eV along c, 4.73 along b and 4.68 along a, with a root mean square of 4.80. On their own k-mesh, these sums have 0.72 states per eV and atom at the Fermi level.", "The resistivity times λ is 9.30 × 10⁻¹⁶ Ω m² along c, 9.32 along a and 10.3 along b, with a harmonic mean of 9.61."]}, "run_times": {"this_property": ["r²SCAN single point with band energies (8 atoms, 441 k-points, bands at 135 k-points): 26 s on 4 vCPUs (AMD EPYC).", "r²SCAN single point with band energies, 4 runs (8 atoms, 441 k-points): from 14 s (bands at 301 k-points) to 22 s (bands at 812 k-points) on 16 vCPUs (AMD EPYC), summing to 73 s.", "BoltzTraP2, band interpolation and Boltzmann transport, 3 runs (8 atoms, 9 bands): from 5 s (135 irreducible k-points) to 8 s (812 irreducible k-points) on 4 vCPUs (AMD EPYC), summing to 19 s.", "Together these used 22 vCPU-minutes."]}}